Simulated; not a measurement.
{"formula": "Cs2SnI6", "space_group": "Fm-3m", "property": "an insulator's gap by GW with its levels iterated, and r²SCAN's screening held", "method": {"name": "evGW₀, starting from the crystal as relaxed in r²SCAN+rVV10", "program": "VASP 6.6.1; our DFT code", "as_run": ["evGW₀, by VASP on top of our DFT code's G₀W₀, on the structure that r²SCAN+rVV10 relaxed in our DFT code, without spin–orbit coupling or phonons. The levels in G are iterated, while the orbitals and the screening stay r²SCAN's."], "by_quantity": ["band gap, least direct gap: evGW₀"], "in_general": "The quasiparticle levels are put back into the Green's function until they reproduce themselves, while the orbitals and the screening stay r²SCAN's. That suits s and p semiconductors, and fails where r²SCAN's bands are poor. Spin–orbit coupling and phonons are left out. On nine simple solids it missed measured gaps, with phonons' effect removed, by 0.1 eV on average and 0.4 at worst. Our DFT code calculates the first step and VASP the further cycles. Our own scripts extrapolate the first step in plane waves and k-points, add the cycles' change, and interpolate onto denser bands."}, "notes": ["evGW₀, by VASP on top of our DFT code's G₀W₀, on the structure that r²SCAN+rVV10 relaxed in our DFT code, without spin–orbit coupling or phonons. The levels in G are iterated, while the orbitals and the screening stay r²SCAN's."], "caution": "Some of these results are doubtful; see the notes after them.", "values": {"band_gap_by_evGW₀_in_eV": 1.74, "least_direct_gap_by_evGW₀_in_eV": 1.74}, "structure": {"cell": {"a": 11.613}, "sites": [["Cs", "8c", 0.25, 0.25, 0.25], ["Sn", "4a", 0, 0, 0], ["I", "24e", 0.2474, 0, 0]], "relaxed_in": "r²SCAN+rVV10", "starting_structure": "a measured one from the Crystallography Open Database"}, "notes_on_the_results": {"notes": ["Band gap by evGW₀: 1.74 eV, direct, at Γ. Other k-points, in another valley or along a flat band, lie so near an edge in energy that whether the gap is direct is too close to tell. Taken at face value, the valence band is 0.03 eV lower at X than at Γ.", "Between the two edge states r²SCAN gives a gap of 0.29 eV, one step of GW from it gives 1.55 and evGW₀ gives 1.74.", "One step keeps only the share Z of the correction, 0.75 at the top and 0.77 at the bottom, and iterating the levels restores part of the rest.", "Convergence: the first step is our DFT code's, extrapolated in its k-mesh and basis, with a remainder that is fitted to higher cutoffs in small cells. What the cycles add to it is VASP's, on 4 k-points with the screening cut off at 100 eV. The numerical error is about ±0.10 eV, its largest part from the first step's extrapolations.", "So narrow a gap in r²SCAN screens too strongly, which these cycles don't mend. Spin–orbit coupling narrows r²SCAN's gap by 0.09 eV, which isn't included."], "on_the_method": {"caveats": ["So narrow a gap in r²SCAN screens too strongly, which these cycles don't mend.", "The numerical error is about ±0.10 eV, its largest part from the first step's extrapolations."], "uncertainty_of_the_calculation": {"band gap": "0.1 eV"}}}, "run_times": {"this_calculation": ["Our DFT code, G₀W₀@r²SCAN quasiparticle energies with their ground state, 4 runs (9 atoms): from 13 s (1 k-point, 956 bands, 100 eV screening cutoff) to 62 s (1 k-point, 1,955 bands, 165 eV screening cutoff) on 4 vCPUs (Intel Xeon), summing to 2.3 min.", "Our DFT code, G₀W₀@r²SCAN quasiparticle energies with their ground state, 3 runs (9 atoms): from 21 s (3×3×3 k-mesh, 956 bands, 100 eV screening cutoff) to 59 s (1 k-point, 3,799 bands, 260 eV screening cutoff) on 16 vCPUs, summing to 2.1 min.", "Our DFT code, r²SCAN+rVV10 single point with band energies (9 atoms, 4×4×4 k-mesh, bands at 7 k-points): 10 s on 4 vCPUs (Intel Xeon).", "Our DFT code, r²SCAN single point, 2 runs (9 atoms): 6 s (3×3×3 k-mesh) and 17 s (5×5×5 k-mesh) on 4 vCPUs (Intel Xeon).", "Our DFT code, r²SCAN single point with band energies, 3 runs (9 atoms, 4×4×4 k-mesh): from 7 s (bands at 2 k-points) to 14 s (bands at 32 k-points) on 4 vCPUs (Intel Xeon), summing to 34 s.", "Our DFT code, r²SCAN+SOC single point with band energies, 2 runs (9 atoms, 4×4×4 k-mesh): 16 s (bands at 9 k-points) and 29 s (with a search for the band edges over many further k-points) on 16 vCPUs (Intel Xeon)."]}}